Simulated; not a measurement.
{"formula": "LaNiAgGa2", "space_group": "P4/nmm", "property": "optical response and colour of a metal", "method": {"name": "r²SCAN", "program": "dft", "known_error": "In our tests on 21 metals, its reflectance near 633 nm missed the measured one by 4 percentage points in the median, but by 19 to 28 in copper, TiN and AuAl₂, and in an earlier test by 38 in VN."}, "notes": ["The spectrum is that of independent particles, without local fields or spin–orbit coupling. The free electrons' damping isn't calculated, but taken as 0.1 eV. The transitions between bands are smeared by 0.1 eV, and their lifetimes, which would smooth peaks and dips, are left out.", "A reflectance is a flat surface's at normal incidence, and the colour is that of its mirror reflection in daylight. They and ε are means over polarisations. The film is free-standing and has that mean ε, and the sunlight is AM1.5G. The sphere is far smaller than the wavelength, and a value for a range is a mean over photon energy.", "r²SCAN puts the filled d bands of Ag too high, so any transitions from them begin too low, in a true metal by some tenths of an eV. r²SCAN misplaces the f levels of La, so the transitions from or to them are unreliable.", "The lowest plasmon is taken as the first energy at which ε₁ rises through zero with an ε₂ under 2, or under 5 if that zero is sharp. The strongest peak of energy loss can lie far higher. Over 8 eV ε₁ often grazes zero, so the plasmon can be many eV wide, and another zero could have counted. Its energy hasn't been tested against measurement."], "values": {"unscreened_plasma_energy_of_free_electrons_eV": 4.38, "least_unscreened_plasma_energy_over_polarisations_eV": 2.92, "polarisation_of_plasmon_and_onset": "across c", "lowest_plasmon_eV": 12.55, "interband_onset_eV": null, "reflectance_percent": {"450 nm": 47, "550 nm": 56, "633 nm": 62, "650 nm": 62}, "permittivity_at_633_nm": {"ε1": -8.3, "ε2": 15}, "interband_ε2": {"0.5 eV": 85, "0.75 eV": 55, "1 eV": 32, "1.25 eV": 24, "1.5 eV": 20, "2 eV": 14, "3 eV": 9.4, "5 eV": 8.1}, "plasmonic_quality_−ε1/ε2_at_633_nm": 0.55, "colour_CIELAB": {"L*": 80, "a*": 4, "b*": 9, "C*": 10}, "sunlight_absorbed_by_an_opaque_piece_percent": 36, "daylight_through_a_10_nm_film_percent": 36, "width_of_hyperbolic_range_eV": 0.0, "absorption_of_a_small_sphere_in_water_um2_per_um3": {"400 to 700 nm": 24, "700 to 1350 nm": 5.4}, "mean_interband_ε2_from_800_to_2500_nm": 39}, "structure": {"origin_choice": 2, "cell": {"a": 4.272, "c": 10.467}, "sites": [["La", "2c", 0.25, 0.25, 0.2694], ["Ni", "2c", 0.25, 0.25, 0.6175], ["Ag", "2a", 0.75, 0.25, 0], ["Ga", "2b", 0.75, 0.25, 0.5], ["Ga", "2c", 0.25, 0.25, 0.8432]], "relaxed_in": "r²SCAN", "starting_structure": "a calculated one from the Open Quantum Materials Database"}, "ground_state": {"method": "r²SCAN", "program": "dft", "energy_above_hull_meV_per_atom": 23, "magnetic_order": "none"}, "notes_on_the_results": {"notes": ["The free electrons' plasma energy is 4.38 eV (5.0 across c and 2.9 along c). The plasmon is given for light polarised across c, where the crystal conducts best. That polarisation's ε₁ first rises through zero at 3.49 eV, but with an ε₂ of 7.0 that is too damped to count as a plasmon. The lowest zero that is sharp, or has little loss, is the plasmon at 12.55 eV.", "For light polarised across c, the ε₂ of the transitions between bands is already over 1 at 0.3 eV, the lowest energy that is looked at, so no onset is given. A clear window, in which it stays under 1 just above the plasmon, is looked for only where the plasmon lies under 5 eV.", "The absorption of a small sphere of it in water has no strong, clear peak between 0.5 and 5 eV, but rises to 57 μm² per μm³ by 5 eV. The sphere's plasmon needs ε₁ near −3.5 and a small ε₂.", "From 4.35 eV to 5.35 eV, ε₁ is negative for one polarisation and positive for another, and that is the widest of several such stretches. But to count as hyperbolic it has to be larger in size than ε₂ in both, and no such range is 0.05 eV wide. Within that stretch it comes nearest at 5.00 eV, where ε is −1.1 + 8.3i across c and 1.0 + 8.0i along c."]}, "run_times": {"this_property": ["r²SCAN single point with independent-particle optics (10 atoms, 294 k-points, 147-point k-mesh for the optics, 168 bands, k·p interpolation between the k-points): 65 s on 4 vCPUs (AMD EPYC)."]}}